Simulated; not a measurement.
{"formula": "Y8CN3", "space_group": "R-3m", "property": "phonon-limited electrical resistivity", "method": {"name": "An attempt at harmonic phonons and their coupling to each spin's electrons by linear response in PBEsol, without spin–orbit coupling", "program": "dft", "known_error": "It leaves out magnons and disorder of the spins, and in our tests it gave 0.24 to 0.79 times the measured resistivities of seven magnets that are ordered at 300 K, and Fe's current a polarisation of 21%, against 77% measured in a film (arXiv:2412.20531)."}, "notes": ["It's in PBEsol since we don't run r²SCAN's linear response on magnets."], "caution": "The crystal's structure or ground state is in some doubt; see the notes after the results.", "values": {"resistivity_300K_microohm_cm": null}, "structure": {"cell": {"a": 7.069, "c": 17.793}, "sites": [["Y", "6c", 0, 0, 0.2592], ["Y", "18h", 0.1652, 0.8348, 0.5914], ["C", "3a", 0, 0, 0], ["N", "9e", 0.5, 0, 0]], "relaxed_in": "r²SCAN+rVV10", "starting_structure": "a calculated one from the Alexandria database"}, "ground_state": {"method": "r²SCAN+rVV10", "program": "dft", "energy_above_hull_meV_per_atom": 52, "magnetic_order": "antiferromagnetic"}, "notes_on_the_results": {"notes": ["No value is given. PBEsol loses its moments, so the response would be of another state than the ground state's. Either state may be the real one.", "The remaining notes are on the crystal's structure and ground state.", "Only some starts reach its moments, and DFT often gives such a metal moments that the real one lacks, so this one's may not be real."]}, "run_times": {"this_property": ["PBEsol single point (24 atoms, 25 k-points, spin-polarised): 17 s on 4 vCPUs (Intel Xeon).", "PBEsol single point, 2 runs (24 atoms, 196 k-points): 7 s and 14 s (spin-polarised) on 16 vCPUs.", "PBEsol relaxation (24 atoms, 108 k-points, 6 steps): 7 s on 16 vCPUs (AMD EPYC).", "Together these used 8.6 vCPU-minutes."]}}